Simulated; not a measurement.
{"material": "BiOBr on MoTe₂", "family": "stacked monolayers of unlike semiconductors", "design": {"first": "MoTe2", "second": "BiOBr"}, "what": "The band offsets of one monolayer on another. The barrier for an electron is the second sheet's conduction edge less the first's, and for a hole the first's valence edge less the second's. Where a sheet's two faces are of different elements, the one named last faces the other sheet. A polar sheet's free structure may be given either way up. No sheet's stability was tested. Structures are Cartesian, in Å.", "method": "Each free sheet is relaxed in r²SCAN+rVV10 within its structure type, after a rough relaxation in PBEsol. Its band edges against the vacuum are HSE06's, with r²SCAN's shift by spin–orbit coupling. A slightly strained common cell, relaxed in r²SCAN+rVV10, adds the dipole that joining makes. It stands for a twisted or incommensurate stack, on which the spacing and binding depend. The sheets' mixing of states and screening of each other are left out, as are excitons, and an alloy is one ordered cell. All is in VASP, without spin polarisation.", "check_against_measurements": {"summary": "No barrier for electrons was scored against a measurement in this family. Five between dichalcogenides of Mo, W or Pt were missed by 0.07 eV on average (Baranowski 2017, Li 2021, Catanzaro 2023, Zhao 2024, Zhang 2025). The one that was found for another sheet, from MoS₂ into BN, is converted from two measurements for holes that disagree (Xing 2020, Huberich 2026), and the calculation is 1.3 eV under their mean. The barrier for holes failed its check, mostly through doubtful measurements that it missed by up to 2.8 eV, as from WSe₂ into SnS₂ (Zribi 2019). It was 0.4 to 0.5 eV too small into BN from three dichalcogenides (Ulstrup 2019, Sushko 2020, Magorrian 2022), and 0.4 too large from MoSe₂ into PbI₂ (Xiao 2020). From WS₂ into GaS it is 0.97 eV, against 0.58 for stoichiometric GaS and 0.92 for a sulphur-poor film (Lu 2021). The least change below is a guess from those misses. No binding energy was checked.", "properties": {"barrier for electrons": {"bar": "unchecked", "least_change_taken_as_resolved": "0.6 eV"}}, "failed": {"barrier for holes": "an error in a change of 1.12 eV, against a bar of 0.35 and 1.07 for predicting no change, mostly through three doubtful measurements among nine"}}, "first": {"name": "MoTe2", "formula": "MoTe2", "structure_type": "trigonal prisms, like MoS₂", "edges_against_the_facing_vacuum_eV": {"r2SCAN": {"valence": -5.036, "conduction": -3.867}, "HSE06": {"valence": -5.216, "conduction": -3.713}, "HSE06_with_spin_orbit_shift": {"valence": -5.084, "conduction": -3.716}}, "edges_in_this_cell's_zone": ["K", "K"], "gap_eV": 1.367, "least_direct_gap_eV": 1.367, "vacuum_rise_from_far_to_facing_side_eV": 0.0, "before_relaxing": {"symbols": ["Te", "Mo", "Te"], "cell": [[3.5894, 0.0, 0.0], [-1.7947, 3.108512, 0.0], [0.0, 0.0, 17.58497]], "positions": [[0.0, 2.072341, 7.0], [0.0, 0.0, 8.792485], [0.0, 2.072341, 10.58497]]}, "relaxed": {"symbols": ["Te", "Mo", "Te"], "cell": [[3.542262, 0.0, 0.0], [-1.771131, 3.067689, 0.0], [0.0, 0.0, 17.591053]], "positions": [[-0.0, 2.045126, 7.0], [-0.0, 0.0, 8.795526], [-0.0, 2.045126, 10.591053]]}}, "second": {"name": "BiOBr", "formula": "BiOBr", "structure_type": "square, like PbFCl", "edges_against_the_facing_vacuum_eV": {"r2SCAN": {"valence": -7.564, "conduction": -4.671}, "HSE06": {"valence": -7.965, "conduction": -4.554}, "HSE06_with_spin_orbit_shift": {"valence": -7.905, "conduction": -4.822}}, "edges_in_this_cell's_zone": ["0.43 Å⁻¹ from Γ", "Γ"], "gap_eV": 3.083, "least_direct_gap_eV": 3.576, "vacuum_rise_from_far_to_facing_side_eV": 0.0, "before_relaxing": {"symbols": ["Br", "Bi", "O", "O", "Bi", "Br"], "cell": [[3.876, 0.0, 0.0], [0.0, 3.876, 0.0], [0.0, 0.0, 19.5568]], "positions": [[0.0, 1.938, 7.0], [1.938, 0.0, 8.57], [0.0, 0.0, 9.7784], [1.938, 1.938, 9.7784], [0.0, 1.938, 10.9868], [1.938, 0.0, 12.5568]]}, "relaxed": {"symbols": ["Br", "Bi", "O", "O", "Bi", "Br"], "cell": [[3.898325, 0.0, 0.0], [0.0, 3.898325, 0.0], [0.0, 0.0, 19.696938]], "positions": [[0.0, 1.949162, 7.0], [1.949162, 0.0, 8.593389], [0.0, 0.0, 9.848469], [1.949162, 1.949162, 9.848469], [0.0, 1.949162, 11.103549], [1.949162, 0.0, 12.696938]]}}, "alignment": "type II, with electrons in BiOBr and holes in MoTe₂, 0.24 eV apart", "barriers_from_first_into_second_eV": {"electron": -1.125, "hole": 2.841}, "stack": {"principal_strains": [[-0.0017, -0.0174], [0.0184, 0.0018]], "spacing_A": 3.703, "rigid_binding_meV_per_A2": 13.65, "rise_of_second_sheet_by_the_dipole_eV": -0.02, "before_relaxing": {"symbols": ["Te", "Mo", "Te", "Te", "Mo", "Te", "Te", "Mo", "Te", "Te", "Mo", "Te", "Te", "Mo", "Te", "Te", "Mo", "Te", "Te", "Mo", "Te", "Te", "Mo", "Te", "Te", "Mo", "Te", "Te", "Mo", "Te", "Te", "Mo", "Te", "Te", "Mo", "Te", "Te", "Mo", "Te", "Te", "Mo", "Te", "Te", "Mo", "Te", "Te", "Mo", "Te", "Br", "Bi", "O", "O", "Bi", "Br", "Br", "Bi", "O", "O", "Bi", "Br", "Br", "Bi", "O", "O", "Bi", "Br", "Br", "Bi", "O", "O", "Bi", "Br", "Br", "Bi", "O", "O", "Bi", "Br", "Br", "Bi", "O", "O", "Bi", "Br", "Br", "Bi", "O", "O", "Bi", "Br", "Br", "Bi", "O", "O", "Bi", "Br", "Br", "Bi", "O", "O", "Bi", "Br", "Br", "Bi", "O", "O", "Bi", "Br", "Br", "Bi", "O", "O", "Bi", "Br"], "cell": [[12.551662, 0.0, 0.0], [3.815482, 13.586874, 0.0], [0.0, 0.0, 26.752991]], "positions": [[13.480309, 10.756276, 7.0], [12.990761, 12.737695, 8.795526], [13.480309, 10.756276, 10.591053], [10.103925, 9.907096, 7.0], [9.614378, 11.888515, 8.795526], [10.103925, 9.907096, 10.591053], [12.526438, 7.359557, 7.0], [12.036891, 9.340976, 8.795526], [12.526438, 7.359557, 10.591053], [6.727542, 9.057916, 7.0], [6.237995, 11.039335, 8.795526], [6.727542, 9.057916, 10.591053], [9.150055, 6.510377, 7.0], [8.660508, 8.491797, 8.795526], [9.150055, 6.510377, 10.591053], [11.572567, 3.962838, 7.0], [11.08302, 5.944258, 8.795526], [11.572567, 3.962838, 10.591053], [3.351159, 8.208737, 7.0], [2.861612, 10.190156, 8.795526], [3.351159, 8.208737, 10.591053], [5.773672, 5.661198, 7.0], [5.284124, 7.642617, 8.795526], [5.773672, 5.661198, 10.591053], [8.196184, 3.113659, 7.0], [7.706637, 5.095078, 8.795526], [8.196184, 3.113659, 10.591053], [10.618697, 0.56612, 7.0], [10.129149, 2.547539, 8.795526], [10.618697, 0.56612, 10.591053], [2.397289, 4.812018, 7.0], [1.907741, 6.793437, 8.795526], [2.397289, 4.812018, 10.591053], [4.819801, 2.264479, 7.0], [4.330254, 4.245898, 8.795526], [4.819801, 2.264479, 10.591053], [11.057796, 13.303815, 7.0], [6.752766, 1.698359, 8.795526], [11.057796, 13.303815, 10.591053], [1.443418, 1.415299, 7.0], [0.953871, 3.396719, 8.795526], [1.443418, 1.415299, 10.591053], [7.681413, 12.454635, 7.0], [3.376383, 0.84918, 8.795526], [7.681413, 12.454635, 10.591053], [4.30503, 11.605455, 7.0], [0.0, 0.0, 8.795526], [4.30503, 11.605455, 10.591053], [13.527869, 10.668949, 19.752991], [11.022081, 11.904119, 18.159602], [12.907102, 12.521704, 16.904522], [11.642848, 10.051364, 16.904522], [13.527869, 10.668949, 15.649442], [11.022081, 11.904119, 14.056053], [2.217741, 6.963438, 19.752991], [12.263615, 8.198608, 18.159602], [14.148636, 8.816193, 16.904522], [12.884382, 6.345853, 16.904522], [2.217741, 6.963438, 15.649442], [12.263615, 8.198608, 14.056053], [9.757826, 9.433778, 19.752991], [7.252038, 10.668949, 18.159602], [9.137059, 11.286534, 16.904522], [7.872805, 8.816193, 16.904522], [9.757826, 9.433778, 15.649442], [7.252038, 10.668949, 14.056053], [10.99936, 5.728267, 19.752991], [8.493573, 6.963437, 18.159602], [10.378594, 7.581022, 16.904522], [9.11434, 5.110682, 16.904522], [10.99936, 5.728267, 15.649442], [8.493573, 6.963437, 14.056053], [12.240895, 2.022756, 19.752991], [9.735107, 3.257926, 18.159602], [11.620128, 3.875511, 16.904522], [10.355874, 1.405171, 16.904522], [12.240895, 2.022756, 15.649442], [9.735107, 3.257926, 14.056053], [5.987784, 8.198608, 19.752991], [3.481996, 9.433778, 18.159602], [5.367017, 10.051363, 16.904522], [4.102763, 7.581023, 16.904522], [5.987784, 8.198608, 15.649442], [3.481996, 9.433778, 14.056053], [7.229318, 4.493097, 19.752991], [4.72353, 5.728267, 18.159602], [6.608551, 6.345852, 16.904522], [5.344297, 3.875512, 16.904522], [7.229318, 4.493097, 15.649442], [4.72353, 5.728267, 14.056053], [8.470852, 0.787586, 19.752991], [5.965064, 2.022756, 18.159602], [7.850085, 2.640341, 16.904522], [6.585831, 0.170001, 16.904522], [8.470852, 0.787586, 15.649442], [5.965064, 2.022756, 14.056053], [3.459275, 3.257926, 19.752991], [13.50515, 4.493097, 18.159602], [2.838508, 5.110682, 16.904522], [1.574254, 2.640341, 16.904522], [3.459275, 3.257926, 15.649442], [13.50515, 4.493097, 14.056053], [8.516292, 13.13929, 19.752991], [2.195022, 0.787585, 18.159602], [4.080043, 1.40517, 16.904522], [6.631271, 12.521705, 16.904522], [8.516292, 13.13929, 15.649442], [2.195022, 0.787585, 14.056053], [4.746249, 11.904119, 19.752991], [14.792124, 13.139289, 18.159602], [0.31, 0.17, 16.904522], [15.412891, 11.286534, 16.904522], [4.746249, 11.904119, 15.649442], [14.792124, 13.139289, 14.056053]]}, "relaxed": {"symbols": ["Te", "Mo", "Te", "Te", "Mo", "Te", "Te", "Mo", "Te", "Te", "Mo", "Te", "Te", "Mo", "Te", "Te", "Mo", "Te", "Te", "Mo", "Te", "Te", "Mo", "Te", "Te", "Mo", "Te", "Te", "Mo", "Te", "Te", "Mo", "Te", "Te", "Mo", "Te", "Te", "Mo", "Te", "Te", "Mo", "Te", "Te", "Mo", "Te", "Te", "Mo", "Te", "Br", "Bi", "O", "O", "Bi", "Br", "Br", "Bi", "O", "O", "Bi", "Br", "Br", "Bi", "O", "O", "Bi", "Br", "Br", "Bi", "O", "O", "Bi", "Br", "Br", "Bi", "O", "O", "Bi", "Br", "Br", "Bi", "O", "O", "Bi", "Br", "Br", "Bi", "O", "O", "Bi", "Br", "Br", "Bi", "O", "O", "Bi", "Br", "Br", "Bi", "O", "O", "Bi", "Br", "Br", "Bi", "O", "O", "Bi", "Br", "Br", "Bi", "O", "O", "Bi", "Br"], "cell": [[12.551662, 0.0, 0.0], [3.815482, 13.586874, 0.0], [0.0, 0.0, 26.961877]], "positions": [[13.480926, 10.757175, 7.016381], [12.992404, 12.732671, 8.821722], [13.479077, 10.757678, 10.641402], [10.104105, 9.911185, 7.014494], [9.617622, 11.884162, 8.825955], [10.100424, 9.904576, 10.639154], [12.526005, 7.366923, 7.004079], [12.038856, 9.338228, 8.824128], [12.529525, 7.349091, 10.611221], [6.727157, 9.064211, 7.011346], [6.241053, 11.035303, 8.828069], [6.723517, 9.050759, 10.631278], [9.149502, 6.516167, 7.001836], [8.663162, 8.488947, 8.818415], [9.15869, 6.504111, 10.608746], [11.572268, 3.96107, 7.000357], [11.089286, 5.934626, 8.803001], [11.571472, 3.96745, 10.625095], [3.350493, 8.216235, 7.007253], [2.864519, 10.186676, 8.827589], [3.348402, 8.198052, 10.620681], [5.773761, 5.66413, 7.001067], [5.287763, 7.637507, 8.811979], [5.784125, 5.661015, 10.613646], [8.194111, 3.112439, 7.001731], [7.711967, 5.087712, 8.804621], [8.187815, 3.118504, 10.624377], [10.615731, 0.566949, 7.010242], [10.128423, 2.549503, 8.813341], [10.614144, 0.579669, 10.619114], [2.397373, 4.812255, 7.0], [1.913316, 6.785056, 8.805779], [2.403307, 4.8161, 10.621573], [4.81669, 2.264469, 7.004853], [4.333232, 4.243549, 8.808666], [4.808713, 2.271126, 10.619362], [11.056222, 13.303229, 7.012551], [6.75184, 1.69744, 8.813926], [11.057018, 13.317421, 10.627184], [1.439603, 1.416755, 7.007416], [0.955116, 3.398334, 8.811797], [1.433976, 1.426103, 10.61723], [7.681303, 12.452729, 7.014653], [3.375418, 0.845064, 8.814878], [7.682514, 12.464371, 10.634196], [4.305645, 11.604057, 7.015854], [0.000606, -0.005429, 8.817349], [4.30551, 11.611304, 10.64038], [13.526815, 10.669628, 19.961428], [11.022496, 11.905126, 18.384204], [12.90697, 12.521608, 17.152365], [11.641545, 10.05237, 17.134764], [13.528024, 10.668473, 15.89958], [11.021267, 11.893545, 14.324024], [2.218518, 6.961952, 19.959992], [12.263396, 8.199048, 18.382836], [14.149372, 8.816357, 17.153062], [12.883071, 6.344437, 17.131384], [2.221918, 6.963594, 15.902994], [12.25658, 8.214699, 14.336636], [9.756633, 9.432995, 19.961052], [7.252001, 10.668968, 18.384119], [9.136954, 11.287226, 17.152975], [7.871194, 8.816381, 17.133155], [9.761825, 9.436938, 15.900416], [7.251939, 10.670938, 14.317534], [10.998981, 5.727717, 19.960318], [8.494437, 6.964908, 18.382904], [10.378916, 7.579755, 17.152837], [9.113973, 5.110251, 17.130674], [11.001143, 5.725901, 15.903283], [8.477483, 6.972516, 14.33882], [12.24007, 2.023586, 19.960519], [9.73452, 3.257188, 18.385187], [11.619749, 3.875428, 17.150614], [10.356542, 1.406758, 17.132146], [12.238173, 2.023322, 15.901755], [9.743385, 3.25538, 14.316786], [5.986176, 8.197584, 19.960462], [3.481849, 9.43437, 18.38384], [5.36817, 10.050746, 17.151722], [4.099905, 7.580582, 17.131807], [5.993564, 8.201468, 15.901149], [3.482051, 9.448329, 14.325822], [7.229501, 4.493494, 19.960742], [4.724531, 5.730262, 18.38375], [6.606313, 6.345643, 17.152418], [5.344145, 3.874596, 17.13154], [7.229465, 4.490854, 15.903878], [4.705394, 5.729166, 14.330046], [8.471537, 0.788296, 19.960902], [5.963126, 2.020133, 18.384696], [7.851189, 2.640821, 17.152328], [6.587606, 0.169856, 17.132593], [8.466504, 0.787883, 15.901425], [5.984398, 2.019859, 14.327854], [3.458666, 3.258436, 19.960543], [13.505099, 4.492891, 18.384829], [2.835804, 5.109844, 17.15089], [1.573241, 2.640237, 17.130963], [3.458433, 3.258555, 15.903423], [13.496001, 4.48935, 14.318965], [8.516681, 13.139943, 19.961877], [2.193925, 0.78619, 18.382771], [4.08088, 1.405976, 17.153009], [6.633504, 12.520316, 17.133631], [8.510749, 13.136025, 15.900337], [2.212449, 0.778, 14.333563], [4.748322, 11.904496, 19.961222], [14.791883, 13.138091, 18.382892], [0.310513, 0.170227, 17.152456], [15.414764, 11.286562, 17.13401], [4.743078, 11.902092, 15.898839], [14.79847, 13.125687, 14.33086]]}}, "run_times": ["r²SCAN+rVV10 relaxation of a free sheet in VASP, on 9×9 k-points (3 atoms): 271 s on 16 vCPUs (Intel Xeon).", "r²SCAN and HSE06 bands of a free sheet in VASP, on 18×18 k-points (3 atoms): 262 s on 16 vCPUs (Intel Xeon).", "r²SCAN bands of a free sheet with spin–orbit coupling in VASP, on 36×36 k-points (3 atoms): 440 s on 16 vCPUs (Intel Xeon).", "r²SCAN+rVV10 relaxation of a free sheet in VASP, on 8×8 k-points (6 atoms): 520 s on 16 vCPUs (AMD EPYC).", "r²SCAN and HSE06 bands of a free sheet in VASP, on 12×12 k-points (6 atoms): 623 s on 16 vCPUs (Intel Xeon).", "r²SCAN bands of a free sheet with spin–orbit coupling in VASP, on 24×24 k-points (6 atoms): 733 s on 16 vCPUs (AMD EPYC).", "r²SCAN+rVV10 search for the stack's spacing in VASP, on 2×2 k-points (114 atoms): 2,933 s on 60 vCPUs (Intel Xeon).", "r²SCAN+rVV10 relaxation of the stack in VASP, on 2×2 k-points (114 atoms): 3,281 s on 60 vCPUs (Intel Xeon).", "r²SCAN+rVV10 energy and dipole of the stack in VASP, on 2×2 k-points (114 atoms): 1,457 s on 60 vCPUs (Intel Xeon).", "r²SCAN+rVV10 energy and dipole of the stack's lower sheet in VASP, on 2×2 k-points (48 atoms): 1,018 s on 60 vCPUs (AMD EPYC).", "r²SCAN+rVV10 energy and dipole of the stack's upper sheet in VASP, on 2×2 k-points (66 atoms): 1,472 s on 60 vCPUs (AMD EPYC)."]}